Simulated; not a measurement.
{"formula": "CsKNbSeS2", "space_group": "P-1", "property": "electric field gradients and quadrupole couplings", "method": {"name": "r²SCAN+rVV10", "program": "dft", "known_error": "In our tests on 74 crystals, 83 quadrupole couplings of various elements lay typically 10% from the measured ones, and within 25% four times in five, though small ones can be far off."}, "notes": ["The gradients are for atoms at rest. Vzz is the tensor's principal value of largest size. A coupling is the size of eQVzz/h, for the isotope's tabulated quadrupole moment Q (Stone, IAEA, INDC(NDS)-0833, 2021). A site's number counts its element's sites in the structure's order.", "The remaining notes are on the crystal's structure and ground state.", "The gap in r²SCAN+rVV10 is typically 20 to 30% too narrow, by our tests."], "values": {"sites": {"Cs": {"Vzz_1e21_V_per_m2": 2.92, "asymmetry": 0.19, "isotope": "133Cs", "quadrupole_coupling_size_MHz": 0.242, "highest_NQR_line_MHz": 0.052}, "K": {"Vzz_1e21_V_per_m2": -0.89, "asymmetry": 0.56, "isotope": "39K", "quadrupole_coupling_size_MHz": 1.29, "highest_NQR_line_MHz": 0.68}, "Nb": {"Vzz_1e21_V_per_m2": -9.63, "asymmetry": 0.69, "Vzz_axis": "at 55° to its shortest bond (to S)", "isotope": "93Nb", "quadrupole_coupling_size_MHz": 74.5, "highest_NQR_line_MHz": 11.9}, "Se": {"Vzz_1e21_V_per_m2": 3.89, "asymmetry": 0.46}, "S1": {"Vzz_1e21_V_per_m2": 2.94, "asymmetry": 0.44, "isotope": "33S", "quadrupole_coupling_size_MHz": 4.93, "highest_NQR_line_MHz": 2.54}, "S2": {"Vzz_1e21_V_per_m2": -2.33, "asymmetry": 0.11, "isotope": "33S", "quadrupole_coupling_size_MHz": 3.91, "highest_NQR_line_MHz": 1.96}}}, "structure": {"cell": {"a": 7.226, "b": 7.825, "c": 8.576, "alpha": 75.8, "beta": 66.41, "gamma": 63.43}, "sites": [["Cs", "2i", 0.2116, 0.4116, 0.1859], ["K", "2i", 0.4254, 0.8251, 0.345], ["Nb", "2i", 0.1142, 0.9476, 0.8236], ["Se", "2i", 0.3027, 0.6219, 0.7438], ["S", "2i", 0.134, 0.1682, 0.597], ["S", "2i", 0.2604, -0.013, 0.01]], "relaxed_in": "r²SCAN+rVV10", "starting_structure": "a calculated one from the Open Quantum Materials Database"}, "ground_state": {"method": "r²SCAN+rVV10", "program": "dft", "energy_above_hull_meV_per_atom": 49, "magnetic_order": "none"}, "notes_on_the_results": {"notes": ["By Löwdin's projections, Nb's d orbitals hold 4.00 electrons, and dxy + dx²−y² − (dxz + dyz)/2 − dz² is −0.26, with z along the axis of Vzz. These counts move charge from anions to cations, so they compare only between sites with like neighbours, and to about 0.03 electron. A positive imbalance makes Vzz more positive, but uneven p orbitals, which aren't counted, often outweigh it."]}, "run_times": {"this_property": ["r²SCAN+rVV10 single point with electric field gradients (12 atoms, 100 k-points): 30 s on 16 vCPUs (AMD EPYC).", "r²SCAN+rVV10 single point (12 atoms, 100 k-points): 21 s on 16 vCPUs (Intel Xeon).", "Together these used 14 vCPU-minutes."]}}